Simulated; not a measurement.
{"step": "SiF2I* → SiF2* + I*", "face": "NiSi(010)", "about": "Part of a network of reactions for the thermal atomic layer deposition of NiSi on itself. The slab was cut from the crystal at rev-vdW-DF2's lattice (a = 5.156, b = 3.364, c = 5.600 Å), and is 6.7 Å thick, with its lowest 40% of atoms held and Ni and Si outermost. In rev-vdW-DF2 its surface energy is 16% above that of the lowest face that was tried, (111), at chemical potentials midway between those of the film's equilibria with its two neighbouring solids. In rev-vdW-DF2's tests of this slab with Cl, CO and an adatom, a finer k-mesh than the energies' moved an energy of adsorption by up to 0.01 eV (0.9%), a wider cell (where the site was the same) by 0.05 eV (3.9%), and more held layers by 0.03 eV (2.3%), where the percentages are of those energies' mean size. Large adsorbates in the wide cell also shift the top atoms sideways, by up to 0.5 Å, which those tests don't cover. ", "method": "Plane-wave PAW DFT in our DFT code. rev-vdW-DF2 made the structures and vibrations, from starts that learned potentials proposed, and r²SCAN+rVV10, optB88-vdW and RPBE are single points on those structures. optB88-vdW is close kin to rev-vdW-DF2, so their agreement shows little, and RPBE has no dispersion, so it binds large fragments too weakly. A star marks what is adsorbed. Each fragment is alone in its cell on a clean face, where a film that grows is crowded and rough. Energies are electronic, with no zero-point energy unless they say so. The slab is Ni40Si40, with its lowest 32 atoms held, in a cell of 1.16 nm² by 22.5 Å, with a dipole correction. Its k-mesh is 2×2 shifted for structures and 3×3 shifted for energies, which are extrapolated from a Gaussian smearing of 0.2 eV. Each energy had a search for lower electronic states. rev-vdW-DF2's also tested for a magnet, and the other methods have spin only where it found one. Wavenumbers are with the slab held still, so by the reduced mass the stretch of a bond to one of its atoms is too low, by up to about half where that atom is much the lighter. Reactants and products are each at their lowest found, and apart, from runs that aren't among those timed here. Atoms count as bonded within 1.22 times the sum of their covalent radii plus 0.1 Å, and hollows of different stacking aren't told apart.", "search": "The learned potential PET-MAD began 18 scans and 40 guesses with the bonds half made, and refined the lowest, which it also tried at 24 other places. Another learned potential climbed from 32 copies of the lowest tops. DFT tried 4 of the lowest paths, and a lower one may exist. Moves between sites and conformers are taken to be faster than the step. One calculator jumped between all these structures, which is the likely cause of any warning on its trajectory's energy.", "known_errors": ["Against 15 barriers of small molecules on Ru, Rh, Ir and NiAl, derived from measurements (three are those of functionals that match molecular beams, one of them RPBE), the mean absolute error was 0.41 eV (46% of the mean size) in rev-vdW-DF2, 0.50 (55%) in r²SCAN+rVV10, 0.35 (39%) in optB88-vdW and 0.16 (18%) in RPBE. On average rev-vdW-DF2 put the 7 from the gas 0.56 eV (77%) too low, the 5 splittings on the surface 0.29 eV (31%) too low and the 3 recombinations 0.28 eV (22%) too high. In rev-vdW-DF2, 29 differences between them of over 0.2 eV (0.87 on average) were 58% off, and 86% had the right sign. So rev-vdW-DF2 missed our pass mark (0.2 eV and 25%, with differences under 50% off and 85% right in sign). RPBE met it. Trends between faces are barely tested. No measured case had a halogen, a precursor or a large ligand, or was on Mo or a silicide.", "A random 162 steps were searched again on PET-MAD alone, about three times as hard and from another seed. In rev-vdW-DF2 its top was over 0.1 eV lower (about 14% of a typical barrier) in 24, and that much higher in 11. Only 10 of the lower ones were converged saddles that lead to the products, and those were at most 0.5 eV lower.", "As a test of the program alone, VASP made r²SCAN+rVV10 single points on the same structures for 1099 steps of smaller fragments without spin. Its barriers differed from our DFT code's by a mean 0.004 eV (0.6% of their mean size), and by at most 0.03."], "outcome": "The top is a saddle that was converged on DFT's forces, with a negative curvature along its mode. DFT relaxations from its two sides gave the structures before and after it. Those could stop at 0.05 eV/Å, so either may be a shelf and no true minimum.", "top_above_the_reactants_eV": {"rev-vdW-DF2": 0.2, "r²SCAN+rVV10": 0.19, "optB88-vdW": 0.22, "RPBE": 0.25, "range": "0.06 eV, 28% of their mean size (0.03 eV without RPBE)"}, "reaction_energy_eV": {"rev-vdW-DF2": -0.56, "r²SCAN+rVV10": -0.68, "optB88-vdW": -0.51, "RPBE": -0.51, "range": "0.17 eV, 30% of their mean size (0.17 eV without RPBE)", "signs": "agree"}, "rates": {"about": "By transition-state theory, at kT/h over the highest in free energy of the top and the two sides, with no tunnelling, diffusion or count of equivalent paths. Where two fragments meet, a constant is per site, and is to be multiplied by both coverages. The adsorbate's atoms vibrate harmonically on a rigid slab, with imaginary modes and those under 50 cm⁻¹ raised to that, which understates the entropy of what is loosely bound.", "°C": [200, 300, 400], "forward": {"rev-vdW-DF2_zero_point_change_to_the_top_eV": -0.02, "rev-vdW-DF2_prefactor_over_the_top_at_300_°C_per_s": "4.4e+12", "log10_rate_constant_per_s": {"rev-vdW-DF2": [10.7, 11.1, 11.3], "r²SCAN+rVV10": [10.8, 11.1, 11.4], "optB88-vdW": [10.5, 10.9, 11.1], "RPBE": [10.1, 10.6, 10.9], "range": [0.7, 0.5, 0.5], "range_without_RPBE": [0.3, 0.2, 0.3]}}, "backward": {"rev-vdW-DF2_zero_point_change_to_the_top_eV": -0.01, "rev-vdW-DF2_prefactor_over_the_top_at_300_°C_per_s": "3.5e+12", "log10_rate_constant_per_s": {"rev-vdW-DF2": [4.6, 6.0, 7.0], "r²SCAN+rVV10": [3.4, 5.0, 6.1], "optB88-vdW": [4.8, 6.2, 7.2], "RPBE": [4.5, 5.9, 6.9], "range": [1.4, 1.2, 1.1], "range_without_RPBE": [1.4, 1.2, 1.1]}}}, "in_rev-vdW-DF2": {"apart": {"SiF2I*": "Si to 1 Si; I to 1 Ni", "SiF2*": "Si to 2 Si", "I*": "I to 1 Ni and 2 Si"}, "along_the_path": {"before": {"eV_against_the_top_on_the_structures_mesh": -0.1, "parting_Si2–I4_Å": 2.56, "bonded": "Si to 1 Si; I to 1 Si"}, "top": {"eV_against_the_top_on_the_structures_mesh": 0.0, "parting_Si2–I4_Å": 2.77, "bonded": "Si to 1 Si; I to 1 Si"}, "after": {"eV_against_the_top_on_the_structures_mesh": -0.78, "parting_Si2–I4_Å": 4.3, "bonded": "Si to 2 Si; I to 1 Ni and 2 Si"}}, "at_the_top": {"bonds_to_the_slab_Å": {"Si2–Si(s)": [2.34], "I4–Si(s)": [2.73]}, "own_bonds_Å": {"F1–Si2": 1.61, "Si2–F3": 1.6, "Si2–I4": 2.77}, "bader_charge_e": -0.43, "bader_charges_e": {"F1": -0.88, "Si2": 1.64, "F3": -0.85, "I4": -0.35}, "work_function_eV": {"clean": 5.01, "with_it": 5.11}, "largest_move_of_a_slab_atom_Å": 0.15, "wavenumbers_cm-1": "95i 33 49 56 107 142 150 164 185 345 800 863", "structure_Å": "F1 0.00 0.00 2.42; Si2 1.55 0.03 1.99; F3 2.31 0.65 3.25; I4 1.83 -2.69 2.46; Si(s) 2.79 -0.04 0.00; Si(s) 0.71 -2.71 -0.03"}}, "run_times": ["a search for a fragment's poses with the learned potential PET-MAD (84 atoms): 584 s on 16 vCPUs (Intel Xeon).", "a search for a step's saddles with the learned potential PET-MAD (84 atoms): 1,465 s on 16 vCPUs (Intel Xeon).", "rev-vdW-DF2 search for a saddle and its ends in our DFT code, with the learned potential PET-MAD choosing the steps, 2 runs (84 atoms): 400 to 1,476 s each on 16 vCPUs (AMD EPYC).", "rev-vdW-DF2 relaxation of a slab in our DFT code (80 atoms): 40 s on 16 vCPUs (Intel Xeon).", "rev-vdW-DF2 single point on a slab in our DFT code, with a search for lower electronic states, 3 runs (80 to 84 atoms): 25 to 317 s each on 16 vCPUs (AMD EPYC, Intel Xeon).", "r²SCAN+rVV10 single point on a slab in our DFT code, with a search for lower electronic states, 2 runs (80 to 84 atoms): 243 to 275 s each on 16 vCPUs (Intel Xeon).", "optB88-vdW single point on a slab in our DFT code, with a search for lower electronic states, 2 runs (80 to 84 atoms): 48 to 59 s each on 16 vCPUs (AMD EPYC, Intel Xeon).", "RPBE single point on a slab in our DFT code, with a search for lower electronic states, 2 runs (80 to 84 atoms): 28 to 115 s each on 16 vCPUs (AMD EPYC, Intel Xeon).", "searches for saddles and their ends with a learned potential, and not DFT (84 atoms): 20 s on one shared H100.", "rev-vdW-DF2 force constants of an adsorbate by finite differences in our DFT code (84 atoms): 289 s on 16 vCPUs (AMD EPYC)."]}